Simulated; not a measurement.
{"formula": "KF2", "space_group": "C2", "property": "refractive index and optical absorption", "method": {"name": "r²SCAN by independent particles, moved to HSE06's gap, without excitons, local fields, phonons or spin–orbit coupling", "program": "dft", "known_error": "We have no test on magnets, and in our tests on 54 other crystals with direct gaps over 1.2 eV, it missed the refractive index measured below the gap by 3% on average."}, "notes": ["In a magnet one shift for all transitions is crude, and those within an ion's own shell, which colour many such crystals, are missing.", "The onsets share the error of HSE06's gap. We have no test on such magnets, and in our tests on 44 magnetic insulators of 3d metals HSE06 missed the measured gap by 0.7 eV on average.", "Coordinates of k are in the reciprocal axes of the conventional cell.", "The remaining notes are on the crystal's structure and ground state.", "Where the moments lie on non-metals, the gap in r²SCAN can be far narrower than a hybrid functional's.", "r²SCAN can choose the wrong magnetic order, or give one to a crystal that really has none."], "caution": "The crystal's structure or ground state is in some doubt; see the notes after the results.", "values": {"refractive_index_at_long_wavelengths": 1.46, "electronic_permittivity": 2.14, "refractive_index_at_589_nm": 1.49, "refractive_index_at_589_nm_by_polarisation": {"at 10° from c": 1.33, "nearly perpendicular to the bc plane": 1.55, "along b": 1.58}, "birefringence_at_long_wavelengths": 0.217, "birefringence_at_589_nm": 0.254, "abbe_number": 20, "onset_of_direct_absorption_at_1_per_μm_eV": 4.43, "onset_above_band_gap_eV": 0.08, "onset_of_direct_absorption_at_10_per_μm_eV": 4.76, "direct_absorption_at_589_nm_per_μm": 0, "efficiency_of_an_ideal_solar_cell_0.5_μm_thick_by_direct_absorption_percent": 0.0}, "structure": {"cell": {"a": 15.002, "b": 4.302, "c": 7.091, "beta": 106.04}, "sites": [["K", "2a", 0, 0, 0], ["K", "2b", 0, 0.3213, 0.5], ["K", "4c", 0.2145, 0.6869, 0.7285], ["F", "4c", 0.0701, 0.5049, 0.8622], ["F", "4c", 0.0817, 0.84, 0.3809], ["F", "4c", 0.1629, 0.1759, 0.9192], ["F", "4c", 0.1694, 1.1747, 0.488]], "relaxed_in": "r²SCAN", "starting_structure": "a calculated one from the Alexandria database"}, "ground_state": {"method": "r²SCAN", "program": "dft", "energy_above_hull_meV_per_atom": 35, "magnetic_order": "ferrimagnetic"}, "notes_on_the_results": {"notes": ["Every transition is moved up by 1.97 eV, which makes the least direct gap 4.43 eV, as in HSE06. The band gap in HSE06 is 4.35 eV, and without a phonon or the flip of a spin nothing is absorbed between the two.", "The transition across r²SCAN's least direct gap, at a point near k = (0, 0.48, 0.06), is weak: its Kane energy 2|p|²/m is 0.03 eV, as a mean over polarisations. Several states lie at each end, and the Kane energy is summed over those at one end. The first transition at that point whose mean Kane energy is 1 eV or more lies 1.30 eV higher.", "The polarisations' onsets lie close together: their spread, from where one reaches 1 per μm to where all do, is 0.05 eV.", "Up to 11 eV, the mean ε₂, smoothed by 0.1 eV, has peaks of 2.0 at 4.9 eV and 7.4 at 5.8 eV.", "The remaining notes are on the crystal's structure and ground state.", "The crystal's relaxation moved far from the starting structure.", "The crystal lies 35 meV per atom above another structure of this formula, one from our own calculations in space group I4/mmm.", "Its opposed F moments are equal, as in an antiferromagnet, and it counts as ferrimagnetic only because no symmetry relates their sites."]}, "run_times": {"this_property": ["HSE06 single point with band energies (12 atoms, 36 k-points, bands at 6 k-points, spin-polarised): 45 s on 16 vCPUs (Intel Xeon).", "r²SCAN single point with independent-particle optics (12 atoms, 200 k-points, 100-point k-mesh for the optics, 90 bands, k·p interpolation between the k-points, spin-polarised): 54 s on 16 vCPUs (Intel Xeon).", "r²SCAN single point with independent-particle optics (12 atoms, 200 k-points, 1 k-point for the optics, 20 empty bands, spin-polarised): 49 s on 16 vCPUs (Intel Xeon).", "Together these used 39 vCPU-minutes."]}}